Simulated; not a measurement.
{"formula": "Zr2CoB6", "space_group": "Pbam", "property": "Bader charges", "method": {"name": "r²SCAN, with Bader's analysis of the density", "program": "our DFT code", "known_error": "In our tests on over 100 crystals, our DFT code's and VASP's mean charges of an element differed by 0.01 e in the median, and by about 0.3 e at most, in perchlorates, where our DFT code's match a calculation with all the electrons."}, "notes": ["Sites are numbered by element in the order of the structure's list, and are given only where an element's atoms differ by 0.05 e or more.", "A Bader charge is not an oxidation state: in a salt it's usually smaller, and in an alloy it also counts how the atoms share the space.", "Our own script averages the atoms' charges, and gives any maximum of the density on a bond between two like atoms of a non-metal or metalloid to those atoms.", "Electrons between the atoms, as in an electride, count as an atom's unless the density has a maximum there.", "The remaining notes are on the crystal's structure and ground state.", "r²SCAN puts the magnetic metals Cr, Fe and Co too low in energy beside many of their compounds, so one that has been made can seem unstable, most of all where that element is among its competing phases.", "r²SCAN can give a metal moments that are too large, or that the real one lacks, and can choose the wrong order."], "structure": {"cell": {"a": 8.871, "b": 11.189, "c": 3.39}, "sites": [["Zr", "4g", 0.0564, 0.1306, 0], ["Zr", "4g", 0.1746, 0.4145, 0], ["Co", "4g", 0.143, 0.6809, 0], ["B", "4h", 0.0176, 0.2896, 0.5], ["B", "4h", 0.0522, 0.5647, 0.5], ["B", "4h", 0.1053, 0.9718, 0.5], ["B", "4h", 0.1335, 0.8174, 0.5], ["B", "4h", 0.2038, 0.2386, 0.5], ["B", "4h", 0.249, 0.5806, 0.5]], "relaxed_in": "r²SCAN", "starting_structure": "a calculated one from the Open Quantum Materials Database"}, "values": {"mean_charges_e": {"Zr": 1.78, "Co": 0.25, "B": -0.64}, "charges_of_unlike_sites_e": {"Zr1": 1.73, "Zr2": 1.84, "B1": -0.61, "B2": -0.52, "B3": -0.83, "B4": -0.61, "B5": -0.61, "B6": -0.64}, "mean_basin_volumes_Å3": {"Zr": 11.5, "Co": 9.8, "B": 8.5}}, "ground_state": {"method": "r²SCAN", "program": "our DFT code", "energy_above_hull_meV_per_atom": 20, "magnetic_order": "antiferromagnetic"}, "run_times": {"this_property": ["Our DFT code, r²SCAN single point with Bader charges (36 atoms, 288 k-points, spin-polarised): 6.9 min on 16 vCPUs (Intel Xeon)."]}}